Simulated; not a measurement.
{"formula": "Sr2Mg3ZnSn4", "space_group": "P-4m2", "property": "optical response and colour of a metal", "method": {"name": "r²SCAN", "program": "dft", "known_error": "In our tests on 21 metals, its reflectance near 633 nm missed the measured one by 4 percentage points in the median, but by 19 to 28 in copper, TiN and AuAl₂, and in an earlier test by 38 in VN."}, "notes": ["The spectrum is that of independent particles, without local fields or spin–orbit coupling. The free electrons' damping isn't calculated, but taken as 0.1 eV. The transitions between bands are smeared by 0.1 eV, and their lifetimes, which would smooth peaks and dips, are left out.", "A reflectance is a flat surface's at normal incidence, and the colour is that of its mirror reflection in daylight. They and ε are means over polarisations. The film is free-standing and has that mean ε, and the sunlight is AM1.5G. The sphere is far smaller than the wavelength, and a value for a range is a mean over photon energy.", "The lowest plasmon is taken as the first energy at which ε₁ rises through zero with an ε₂ under 2, or under 5 if that zero is sharp. The strongest peak of energy loss can lie far higher. Over 8 eV ε₁ often grazes zero, so the plasmon can be many eV wide, and another zero could have counted. Its energy hasn't been tested against measurement."], "structure": {"cell": {"a": 4.738, "c": 12.039}, "sites": [["Sr", "2g", 0, 0.5, 0.2428], ["Mg", "1a", 0, 0, 0], ["Mg", "2g", 0, 0.5, 0.639], ["Zn", "1b", 0.5, 0.5, 0], ["Sn", "1c", 0.5, 0.5, 0.5], ["Sn", "1d", 0, 0, 0.5], ["Sn", "2g", 0, 0.5, 0.8674]], "relaxed_in": "r²SCAN", "starting_structure": "a calculated one from the Alexandria database"}, "values": {"unscreened_plasma_energy_of_free_electrons_eV": 4.41, "least_unscreened_plasma_energy_over_polarisations_eV": 0.72, "polarisation_of_plasmon_and_onset": "across c", "lowest_plasmon_eV": 11.7, "interband_onset_eV": null, "reflectance_percent": {"450 nm": 59, "550 nm": 54, "633 nm": 45, "650 nm": 44}, "permittivity_at_633_nm": {"ε1": 13, "ε2": 18}, "interband_ε2": {"0.5 eV": 22, "0.75 eV": 9.6, "1 eV": 7.7, "1.25 eV": 7.2, "1.5 eV": 12, "2 eV": 18, "3 eV": 21, "5 eV": 4.6}, "colour_CIELAB": {"L*": 77, "a*": -3, "b*": -7, "C*": 7}, "sunlight_absorbed_by_an_opaque_piece_percent": 45, "daylight_through_a_10_nm_film_percent": 18, "width_of_hyperbolic_range_eV": 0.86, "absorption_of_a_small_sphere_in_water_um2_per_um3": {"400 to 700 nm": 9.6, "700 to 1350 nm": 7.3}, "mean_interband_ε2_from_800_to_2500_nm": 10}, "ground_state": {"method": "r²SCAN", "program": "dft", "energy_above_hull_meV_per_atom": 56, "magnetic_order": "none"}, "notes_on_the_results": {"notes": ["The free electrons' plasma energy is 4.41 eV (5.4 across c and 0.7 along c). The plasmon is given for light polarised across c, where the crystal conducts best. That polarisation's ε₁ first rises through zero at 1.40 eV, but with an ε₂ of 9.5 that is too damped to count as a plasmon. The lowest zero that is sharp, or has little loss, is the plasmon at 11.70 eV.", "Up to 8 eV, the mean ε₂ of the transitions between bands has a local peak of 27 at 2.7 eV. For light polarised across c, the ε₂ of the transitions between bands is already over 1 at 0.3 eV, the lowest energy that is looked at, so no onset is given. A clear window, in which it stays under 1 just above the plasmon, is looked for only where the plasmon lies under 5 eV.", "At 633 nm, by axis, ε is 9.6 + 12i across c and 19 + 28i along c. Depending on the polarisation, it reflects 40% across c and 54% along c, a contrast of 14 points.", "Between 0.5 and 5 eV, a small sphere of it in water absorbs with its most prominent peak at 1.31 eV, where its cross-section for each volume is 11 μm² per μm³ and ε is −2.9 + 8.9i for the polarisation that absorbs most. By 5 eV that cross-section has risen further, to 101. The sphere's plasmon needs ε₁ near −3.5 and a small ε₂.", "From 0.3 eV, the lowest energy that is looked at, to 1.16 eV the crystal is hyperbolic: ε₁ is negative for one polarisation and positive for another, and in both larger in size than ε₂. The loss matters least at 0.68 eV, where ε is −56 + 23i across c and 21 + 5.6i along c. Its upper end is set by the negative ε₁, and just beyond it ε is −9.1 + 9.4i across c."]}, "run_times": {"this_property": ["r²SCAN single point with independent-particle optics (10 atoms, 256 k-points, 128-point k-mesh for the optics, 146 bands, k·p interpolation between the k-points): 1.8 min on 4 vCPUs (AMD EPYC)."]}}